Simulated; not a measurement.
{"formula": "RbNa2TaO4", "space_group": "I-42m", "property": "effective masses", "method": {"name": "r²SCAN without spin–orbit coupling or phonons, as the bare bands' conductivity masses, averaged over each edge's carriers at 300 K", "program": "The DFT code and BoltzTraP2 26.3.1", "known_error": "We have no test on bands as narrow as its holes', whose masses depend strongly on the functional, and whose real carriers often hop as small polarons, while in our tests the electrons' masses of 12 semiconductors were 8% off HSE06's."}, "notes": ["A carrier's mass is the harmonic mean over directions.", "The distance to the next band is the least at one k-point, among the states within 0.1 eV of the edge.", "Coordinates of k are in the reciprocal axes of the conventional cell.", "The remaining notes are on the crystal's structure and ground state.", "In a wide-gap oxide of Ti, V, Nb, Ta, Mo or W, the gap in r²SCAN is typically 0 to 15% below the measured edge of absorption, by our tests."], "values": {"electron_mass_mₑ": 0.57, "electron_masses_by_direction_mₑ": {"in the ab plane": 0.56, "along c": 0.6}, "electron_density_of_states_mass_mₑ": 0.57, "effective_density_of_conduction_states_at_300_K_per_cm3": 1.1e+19, "conduction_bottom_at": "Γ", "distance_to_the_next_conduction_band_eV": 2.28, "hole_mass_mₑ": 7.1, "hole_masses_by_direction_mₑ": {"in the ab plane": 5.8, "along c": 12}, "hole_density_of_states_mass_mₑ": 17, "effective_density_of_valence_states_at_300_K_per_cm3": 1.8e+21, "valence_top_at": "zone-boundary point k = (0.5, 0.5, 0)", "distance_to_the_next_valence_band_eV": 0.0}, "structure": {"cell": {"a": 5.921, "c": 7.659}, "sites": [["Rb", "2a", 0, 0, 0], ["Na", "4d", 0, 0.5, 0.25], ["Ta", "2b", 0, 0, 0.5], ["O", "8i", 0.1815, 0.1815, 0.3605]], "relaxed_in": "r²SCAN", "starting_structure": "a calculated one from the Alexandria database"}, "ground_state": {"method": "r²SCAN", "program": "dft", "energy_above_hull_meV_per_atom": 35, "magnetic_order": "none"}, "run_times": {"this_property": ["r²SCAN single point with band energies, 2 runs (8 atoms, 75 k-points): 13 s (bands at 46 k-points) and 39 s (bands at 206 k-points) on 4 vCPUs (Intel Xeon).", "r²SCAN single point with band energies, 3 runs (8 atoms, 75 k-points): from 13 s (bands at 261 k-points) to 16 s (bands at 320 k-points) on 16 vCPUs (Intel Xeon), summing to 42 s.", "BoltzTraP2, band interpolation and Boltzmann transport (8 atoms, 7 bands, 473 irreducible k-points): 13 s on 4 vCPUs (Intel Xeon).", "Together these used 16 vCPU-minutes."]}}